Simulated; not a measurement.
{"formula": "Mg3Ni3PdO8", "space_group": "R-3m", "property": "altermagnetism and spin splitting", "method": {"name": "r²SCAN+U (U = 2.4 eV on Ni)", "program": "dft", "known_error": "Its classing of a given order agreed with a second analysis for all 137 antiferromagnets in our tests, so it is as sure as the calculated order and structure."}, "notes": ["The remaining notes are on the crystal's structure and ground state.", "In our tests on oxides of divalent Mn or Ni, the gap in r²SCAN with a U was mostly too narrow, by up to 1.8 eV.", "r²SCAN+U can choose the wrong magnetic order, or give one to a crystal that really has none."], "values": {"is_altermagnet": false, "largest_spin_moment_within_a_sphere_μB": 1.71}, "structure": {"cell": {"a": 5.961, "c": 14.516}, "sites": [["Mg", "9d", 0.5, 0, 0.5], ["Ni", "9e", 0.5, 0, 0], ["Pd", "3a", 0, 0, 0], ["O", "6c", 0, 0, 0.2485], ["O", "18h", 0.1581, 0.8419, 0.0791]], "relaxed_in": "r²SCAN+U (U = 2.4 eV on Ni)", "starting_structure": "a calculated one from the Alexandria database"}, "ground_state": {"method": "r²SCAN+U", "program": "dft", "energy_above_hull_meV_per_atom": 10, "magnetic_order": "antiferromagnetic"}, "notes_on_the_results": {"notes": ["In the calculated order, spins are parallel out to 2.98 Å, and opposed in all of the Ni–Ni pairs at 5.14 Å and in none at 5.16 Å. The real crystal's pattern can be another.", "It isn't an altermagnet, since a translation takes one spin's atoms to the other's, which makes the two spins' bands the same at every k-point. None of the orders that were searched is one."]}}